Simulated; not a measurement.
{"formula": "Ca3Pt3Al8", "space_group": "C2/m", "property": "orbital make-up of the electronic states", "method": {"name": "r²SCAN, with Löwdin's projections of the states", "program": "our DFT code", "known_error": "In our tests on 61 crystals, our DFT code and VASP agreed within 0.05 eV on a centre and 1 point on a share nine times in ten, but another choice of orbitals often changes a share by 10 to 60% of itself, and typically moves a centre by 0.1 eV, or by 0.3 for an early metal's d and 0.7 for a metal's p."}, "notes": ["Our DFT code projects the states on free atoms' orbitals, made orthogonal by Löwdin's method, and our own script averages over energy, so counts and shares are approximate.", "A shell's centre is the mean energy of the middle 80% of its filled states, over all its element's atoms, and its marks are the means around their 10% and 90% points. Its count includes its share of the bonds, so a formally empty shell has one too.", "Energies are from the Fermi level, and states are counted down to −12 eV, or −17 for Al 3p. A shell may have gaps between its marks, so its centre is a mean and needn't be a level. Weight in a distant band can pull a mark far out, and the centre too.", "Densities of states are of both spins, and are converged to about 5%, except beside narrow peaks and in dips. Those at the Fermi level are averaged over about 0.1 eV, so beside a steep edge they take in its tail.", "The rest of the states lies in shells that aren't named, such as most elements' outer s, or in no orbital, as between the atoms. Most metals' empty p shells aren't projected on, so their neighbours' counts and shares take in part of that weight.", "The empty d shell of Ca is projected on for the shares, and not for the counts.", "The d shell of Ca is wide enough to take in part of the neighbours' states, so its weight at the Fermi level can be too high.", "These states are calculated without spin–orbit coupling, which would split Pt 5d."], "values": {"filled_shells": {"Pt 5d": {"electrons_per_atom": 9.1, "centre_eV": -4.05, "lower_mark_eV": -5.5, "upper_mark_eV": -2.5}, "Al 3p": {"electrons_per_atom": 2.4, "centre_eV": -3.31, "lower_mark_eV": -7.1, "upper_mark_eV": -0.7}}, "states_at_the_fermi_level_per_eV_per_atom": 0.28, "mean_states_per_eV_per_atom_in_ranges_from_the_fermi_level": {"−1.5 to 0 eV": 0.37, "−0.3 to 0 eV": 0.25, "0 to 0.3 eV": 0.35, "0 to 1.5 eV": 0.34}, "shares_at_the_fermi_level_percent": {"Al 3p": 51, "Ca 3d": 21, "Pt 5d": 11, "the rest": 17}, "states_at_the_fermi_level_per_eV_per_atom_of_its_element": {"Ca 3d": 0.27, "Pt 5d": 0.14, "Al 3p": 0.25}}, "structure": {"cell": {"a": 15.752, "b": 4.42, "c": 9.008, "beta": 123.91}, "sites": [["Ca", "2a", 0, 0, 0], ["Ca", "4i", 0.2858, 0, 0.2949], ["Pt", "2c", 0, 0, 0.5], ["Pt", "4i", 0.3426, 0, 0.9994], ["Al", "4i", 0.1331, 0, 0.423], ["Al", "4i", 0.1457, 0, 0.8524], ["Al", "4i", 0.3467, 0, 0.7219], ["Al", "4i", 0.4937, 0, 0.3269]], "relaxed_in": "r²SCAN", "starting_structure": "a calculated one from the Alexandria database"}, "ground_state": {"method": "r²SCAN", "program": "our DFT code", "energy_above_hull_meV_per_atom": 85, "magnetic_order": "none"}, "notes_on_the_results": {"notes": ["Within 1.5 eV of the Fermi level the density of states, per eV and atom and averaged over about 0.1 eV, is highest (0.55) at the upper end of that range. Within 1.5 eV of the Fermi level it is lowest (0.24) at −0.20 eV."]}, "run_times": {"this_property": ["Our DFT code, r²SCAN single point with density of states, 2 runs (14 atoms, 9×9×9 k-mesh, 17×17×17 k-mesh for the density of states): 2.0 to 5.3 min each on 16 vCPUs.", "Of these, the runs added for the analysis of the shells (methods run: r²SCAN) used 32 vCPU-minutes.", "Of these, the runs added for the analysis of the Fermi level (methods run: r²SCAN) used 85 vCPU-minutes.", "A calculation may also rest on runs that weren't added for it."]}}